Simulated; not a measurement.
{"formula": "LuCoC2", "space_group": "Amm2", "property": "relaxed structure and ground state", "method": {"name": "r²SCAN", "program": "VASP 6.6.1", "in_general": "The crystal is relaxed with density functional theory in VASP, a plane-wave PAW code, using r²SCAN, a meta-GGA functional, with spin. DFT starts from a learned potential's guess (PET-MAD or PET-OMat) where that lies near the starting structure, and from the starting structure too where the guess goes far. A few collinear magnetic orders are tried wherever a moment survives, and the relaxation keeps the starting symmetry unless such an order lowers it. All this is at 0 K, for perfectly ordered crystals, without zero-point energy, spin–orbit coupling, a Hubbard U or long-range dispersion forces. VASP gives the energies, forces and stresses, and our own optimiser moves the atoms and the cell, with the stress corrected for the finite cutoff.", "caveats": ["r²SCAN puts the magnetic metals Cr, Fe and Co too low in energy beside many of their compounds, so one that has been made can seem unstable, most of all where that element is among its competing phases. In our tests, the formation energies of CoSb, Co₂P, Zr₂Co, HfCo₂, FeGe, FeSi and Cr₃Si lay about 0.1 to 0.2 eV per atom above measured ones, but those of Pt's alloys with Cr or Fe (CrPt₃, FePt, FePt₃ and Fe₃Pt) lay about as far below."]}, "notes": ["r²SCAN puts the magnetic metals Cr, Fe and Co too low in energy beside many of their compounds, so one that has been made can seem unstable, most of all where that element is among its competing phases. In our tests, the formation energies of CoSb, Co₂P, Zr₂Co, HfCo₂, FeGe, FeSi and Cr₃Si lay about 0.1 to 0.2 eV per atom above measured ones, but those of Pt's alloys with Cr or Fe (CrPt₃, FePt, FePt₃ and Fe₃Pt) lay about as far below."], "structure": {"cell": {"a": 3.446, "b": 4.444, "c": 5.915}, "sites": [["Lu", "2a", 0, 0, 0], ["Co", "2b", 0.5, 0, 0.3832], ["C", "4e", 0.5, 0.1549, 0.6928]], "relaxed_in": "r²SCAN", "starting_structure": "a calculated one from the Materials Project", "before_relaxation": {"space_group": "Amm2", "cell": {"a": 3.413, "b": 4.445, "c": 5.909}, "sites": [["Lu", "2a", 0, 0, 0], ["Co", "2b", 0.5, 0, 0.3832], ["C", "4e", 0.5, 0.1548, 0.6931]]}}, "values": {"volume_Å3_per_atom": 11.32, "density_g_per_cm3": 9.46, "formation_energy_eV_per_atom": -0.358, "cohesive_energy_eV_per_atom": 6.42, "band_gap_eV": 0.0, "magnetic_order": "none"}, "notes_on_the_results": {"notes": ["Relaxed LuCoC₂: space group Amm2, 4 atoms in the primitive cell, 11.32 Å³ per atom, 9.46 g/cm³", "Neighbours: Lu has 8 C (4 at 2.57 and 4 at 2.60 Å) and 6 Co (2 at 2.85 and 4 at 2.90 Å). Co has 4 C (2 at 1.90 and 2 at 1.96 Å) and 6 Lu (2 at 2.85 and 4 at 2.90 Å). C has 1 C at 1.38 Å, 2 Co at 1.90 and 1.96 Å and 4 Lu (2 at 2.57 and 2 at 2.60 Å). The shortest Lu–Lu distance is 3.45 Å and Co–Co 3.45 Å.", "Formation energy: −0.358 eV per atom, from hcp Lu (space group P6_3/mmc, ferromagnetic in r²SCAN, unlike the real metal; the moments lower it by about 25 meV per atom), ferromagnetic fcc Co (space group Fm-3m, lower in r²SCAN than its usual form) and graphite (space group P6_3/mmc).", "Magnetism: no moments. No lower state came from starting with parallel or opposed spins.", "Band gap (r²SCAN): none, so it is a metal. The density of states at the Fermi level, averaged over about 0.1 eV, is 0.38 per eV per atom."]}, "run_times": {"this_calculation": ["VASP, r²SCAN single point, 10 runs (light settings): from 55 s (4 atoms, 96 k-points, spin-polarised) to 10 min (8 atoms, 288 k-points, spin-polarised) on 4 vCPUs, summing to 41 min.", "VASP, r²SCAN single point (8 atoms, 288 k-points, spin-polarised, light settings): 4.0 min on 16 vCPUs (Intel Xeon).", "The learned potential PET-OMat, finite-difference Hessian to precondition DFT's relaxation, 2 runs (4 atoms): 8 s each on 4 vCPUs (Intel Xeon).", "VASP, r²SCAN relaxation (4 atoms, 448 k-points, 2 steps): 3.2 min on 4 vCPUs (Intel Xeon).", "VASP, r²SCAN relaxation (4 atoms, 2,304 k-points, 2 steps): 3.5 min on 16 vCPUs (AMD EPYC).", "VASP, r²SCAN single point with band energies (4 atoms, 972 k-points, bands at 386 k-points): 2.8 min on 16 vCPUs (AMD EPYC).", "Together these used 5.7 vCPU-hours."]}}